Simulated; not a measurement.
{"step": "RuOF4* → RuF4* + O*", "covered_by": "CH3*, 6 in the cell, or 5.9 a nm²", "face": "Ru(0001)", "about": "Part of a network of reactions for the thermal atomic layer deposition of Ru on itself. The slab was cut from the crystal at rev-vdW-DF2's lattice (a = 2.711, c = 4.276 Å), and is 6.4 Å thick, with its lowest 50% of atoms held. In rev-vdW-DF2's tests of this slab with Cl, CO and an adatom, a finer k-mesh than the energies' moved an energy of adsorption by up to 0.01 eV (0.5%), a wider cell (where the site was the same) by 0.01 eV (0.6%), and more held layers by 0.07 eV (3.3%), where the percentages are of those energies' mean size.", "method": "Plane-wave PAW DFT in our DFT code. rev-vdW-DF2 made the structures and vibrations, from starts that learned potentials proposed, and r²SCAN+rVV10, optB88-vdW and RPBE are single points on those structures. optB88-vdW is close kin to rev-vdW-DF2, so their agreement shows little. RPBE has no dispersion, so it binds large fragments too weakly, to the slab and to each other. A star marks what is adsorbed. Energies are electronic, with no zero-point energy unless they say so. PET-MAD ran with D3 dispersion. The slab is Ru64, with its lowest 32 atoms held, in a cell of 1.02 nm² by 22.5 Å, with a dipole correction. Its k-mesh is 2×2 shifted for structures and 3×3 shifted for energies, which are extrapolated from a Gaussian smearing of 0.2 eV. Each energy had a search for lower electronic states. rev-vdW-DF2's also tested for a magnet, and the other methods have spin only where it found one. In a bond or a structure the slab's atoms are marked (s) and the layer's (l), and z is from the slab's highest atom under the layer alone. Atoms count as bonded within 1.22 times the sum of their covalent radii plus 0.1 Å, and hollows of different stacking aren't told apart. Wavenumbers are with the slab held still, so by the reduced mass the stretch of a bond to one of its atoms is too low, by up to about half where that atom is much the lighter. The layer is held still too, so the stretch of a heavy atom's bond to one of its light atoms can be several times too low. The layer's copies are spectators, and whatever the equation names is added to them. Every structure has that same count, which stay whole on the slab but are arranged anew, and its energy is taken against the layer alone, as its own search arranged it, which needn't be the lowest way. What is added can squeeze the spectators into the rest of a small cell, which can cost more than on a wide face at this coverage. Only a metal atom that is added, bare or in a complex, may bond to spectators, and not if one of its ligands is their like. Any other bond to one counts as another species, and so as another step. Whether such a layer would form, or last at a process's temperature, isn't tested here. Each reactant and product is at its lowest found, in a cell of its own with the whole layer. But RuOF4* was sought by landing the free molecule, so a lower form may lie behind a barrier. A path may pass through such a form, and the values still count from the given one.", "the_layer_alone_in_rev-vdW-DF2": {"copies_by_their_bonds": {"C to 3 Ru": 4, "C to 2 Ru": 2}}, "search": "The learned potential PET-MAD began 18 scans and 40 guesses with the bonds half made, tried tops in 64 further arrangements of the spectators, and refined the lowest. DFT tried 2 of its lowest paths, and a lower one may exist. Moves between sites, of the spectators too, are taken to be faster than the step.", "known_errors": ["Against 15 barriers of small molecules on Ru, Rh, Ir and NiAl, derived from measurements (three are those of functionals that match molecular beams, one of them RPBE), the mean absolute error was 0.41 eV (46% of the mean size) in rev-vdW-DF2, 0.50 (55%) in r²SCAN+rVV10, 0.35 (39%) in optB88-vdW and 0.16 (18%) in RPBE. On average rev-vdW-DF2 put the 7 from the gas 0.56 eV (77%) too low, the 5 splittings on the surface 0.29 eV (31%) too low and the 3 recombinations 0.28 eV (22%) too high. In rev-vdW-DF2, 29 differences between them of over 0.2 eV (0.87 on average) were 58% off, and 86% had the right sign. So rev-vdW-DF2 missed our pass mark (0.2 eV and 25%, with differences under 50% off and 85% right in sign). RPBE met it. Trends between faces are barely tested. No measured case had a halogen, a precursor or a large ligand, or was on Mo or a silicide.", "In all 26 whole reactions that were checked against tabulated enthalpies (of metal halides, carbonyls and RuO₄), all four methods put the way from the gaseous precursor to the film too far uphill, by a mean 1.6 to 1.9 eV a molecule (47% to 57% of the mean size). Their spread doesn't show this error, and how it's shared among the steps is unknown.", "That check is of clean faces. Among spectators only two values were checked, water's binding among O on Ru and CO's barrier to burning among O on Rh (with 0.44 of a layer, against the measured 0.5), and the mean absolute error was 0.18 eV (20% of the mean size) in rev-vdW-DF2, 0.33 (37%) in r²SCAN+rVV10, 0.18 (21%) in optB88-vdW and 0.27 (30%) in RPBE. These are too few for a pass.", "A lower arrangement may exist. A fragment that is no step's reactant has seldom had such a start.", "Of 161 random states and tops on covered faces, a search twice as long from another seed found one lower by over 0.1 eV for 29 (18%), by 1.12 eV at most, and only a higher one for 25. It found one for 1 of the 2 that had none.", "In 14 random cases with no spin in the narrower cells, VASP's r²SCAN+rVV10 gave the saddles' heights over their two ends within 0.008 eV of this program's on average (1.0% of their mean size), and 0.04 eV at worst."], "outcome": "The top is a saddle that was converged on DFT's forces, with a negative curvature along its mode. DFT relaxations from its two sides gave the structures before and after it. Those could stop at 0.05 eV/Å, so either may be a shelf and no true minimum.", "top_above_the_reactants_eV": {"covered": {"rev-vdW-DF2": 0.18, "r²SCAN+rVV10": 0.11, "optB88-vdW": 0.17, "RPBE": 0.16, "range": "0.07 eV, 45% of their mean size (0.07 eV without RPBE)"}, "clean": {"rev-vdW-DF2": 0.06, "r²SCAN+rVV10": 0.02, "optB88-vdW": 0.05, "RPBE": 0.04}}, "top_above_the_free_molecule_eV": {"covered": {"rev-vdW-DF2": -4.16, "r²SCAN+rVV10": -4.9, "optB88-vdW": -4.49, "RPBE": -2.15, "range": "2.75 eV, 70% of their mean size (0.74 eV without RPBE)", "signs": "agree"}, "clean": {"rev-vdW-DF2": -4.55, "r²SCAN+rVV10": -5.38, "optB88-vdW": -4.64, "RPBE": -2.94}}, "rise_of_the_top_from_the_clean_face_eV": {"rev-vdW-DF2": 0.39, "r²SCAN+rVV10": 0.48, "optB88-vdW": 0.15, "RPBE": 0.79, "range": "0.64 eV, 141% of their mean size (0.33 eV without RPBE)", "signs": "agree"}, "rates": {"about": "By transition-state theory, at kT/h over the highest in free energy of the top and the two sides, with no tunnelling, diffusion or count of equivalent paths. Where two fragments meet, a constant is per site, and is to be multiplied by both coverages. The adsorbate's atoms vibrate harmonically on a rigid slab, with imaginary modes and those under 50 cm⁻¹ raised to that, which understates the entropy of what is loosely bound. They leave out the layer's own vibrations and the entropy of its arrangements. The products apart have no energy here, so no rise to them is counted.", "°C": [200, 300, 400], "forward": {"rev-vdW-DF2_zero_point_change_to_the_top_eV": -0.02, "rev-vdW-DF2_prefactor_over_the_top_at_300_°C_per_s": "6.4e+12", "log10_rate_constant_per_s": {"rev-vdW-DF2": [11.1, 11.4, 11.6], "r²SCAN+rVV10": [11.8, 12.0, 12.1], "optB88-vdW": [11.2, 11.5, 11.7], "RPBE": [11.2, 11.5, 11.7], "range": [0.7, 0.6, 0.5], "range_without_RPBE": [0.7, 0.6, 0.5]}}, "from_the_gas": {"about": "Of an ideal gas that is trapped at every collision, and then either leaves or takes this step, on 15 sites a nm². It assumes a free way to where the path begins, which may be a ready hole in the layer, so the real chance may be orders of magnitude lower.", "collisions_per_site_and_s_at_10_Pa": [5800.0, 5300.0, 4900.0], "log10_chance_per_collision_if_the_way_in_is_free": {"rev-vdW-DF2": [0.0, 0.0, 0.0], "r²SCAN+rVV10": [0.0, 0.0, 0.0], "optB88-vdW": [0.0, 0.0, 0.0], "RPBE": [0.0, 0.0, 0.0], "range": [0.0, 0.0, 0.0], "range_without_RPBE": [0.0, 0.0, 0.0]}}}, "in_rev-vdW-DF2": {"apart": {"RuOF4*": "Ru to 3 Ru; F to 1 Ru (×3); O to 2 Ru", "O*": "O to 3 Ru"}, "along_the_path": {"before": {"eV_against_the_top_on_the_structures_mesh": -0.18, "parting_Ru1–O6_Å": 2.0, "bonded": "Ru to 3 Ru; F to 1 Ru (×3); O to 2 Ru"}, "top": {"eV_against_the_top_on_the_structures_mesh": 0.0, "parting_Ru1–O6_Å": 2.68, "bonded": "Ru to 3 Ru; F to 1 Ru (×3); O to 3 Ru"}, "after": {"eV_against_the_top_on_the_structures_mesh": -0.13, "parting_Ru1–O6_Å": 3.04, "bonded": "Ru to 3 Ru; F to 1 Ru (×3); O to 3 Ru"}}, "at_the_top": {"bonds_to_the_slab_Å": {"Ru1–Ru(s)": [2.45, 2.63, 2.84], "F3–Ru(s)": [2.15], "F4–Ru(s)": [2.18], "F5–Ru(s)": [2.15], "O6–Ru(s)": [2.0, 2.03, 2.05]}, "own_bonds_Å": {"Ru1–F2": 1.91, "Ru1–F3": 2.02, "Ru1–F4": 1.98, "Ru1–F5": 2.06}, "bader_charge_e": -2.0, "bader_charges_e": {"Ru1": 1.29, "F2": -0.57, "F3": -0.62, "F4": -0.6, "F5": -0.63, "O6": -0.87}, "work_function_eV": {"the_layer_alone": 3.84, "with_it": 5.41}, "wavenumbers_cm-1": "42i 70 92 139 167 172 210 239 256 284 318 345 397 400 448 456 482 570", "to_the_nearest_spectators_Å": ["F4–H(l) 2.11", "F5–H(l) 2.29", "F4–H(l) 2.52"], "structure_Å": "Ru1 0.00 0.00 2.06; F2 -0.31 0.82 3.75; F3 -1.73 -1.03 2.17; F4 0.96 -1.73 2.11; F5 1.86 0.90 2.05; O6 -1.61 1.97 1.21; Ru(s) -1.61 -1.17 0.03; Ru(s) 1.16 -1.18 0.01; Ru(s) -0.23 1.25 -0.04; Ru(s) 2.43 1.20 0.00; Ru(s) -3.04 1.18 0.01; Ru(s) -1.59 3.63 0.01; H(l) 3.02 -1.61 2.54; H(l) 2.04 3.13 2.53; H(l) -0.73 -3.60 2.13"}}, "doubts": ["The barrier to getting through the layer from the gas has no estimate here, and may be what limits this step."], "run_times": ["a search for a fragment's layers with the learned potential PET-MAD (120 atoms): 2,572 s on 16 vCPUs (AMD EPYC).", "anneals by molecular dynamics, and relaxations with a learned potential, and not DFT (88 atoms): 100 s on one shared H100.", "relaxations with a learned potential, and not DFT (88 atoms): 2 s on one shared H100.", "rev-vdW-DF2 relaxation of a slab in our DFT code, 4 runs (88 atoms): 51 to 123 s each on 16 vCPUs (AMD EPYC).", "rev-vdW-DF2 single point on a slab in our DFT code, with a search for lower electronic states, 3 runs (88 to 94 atoms): 33 to 692 s each on 16 vCPUs (AMD EPYC, Intel Xeon).", "a search for a fragment's poses with the learned potential PET-MAD (70 atoms): 624 s on 16 vCPUs (AMD EPYC).", "a search for a step's saddles with the learned potential PET-MAD, 2 runs (70 to 94 atoms): 1,238 to 1,988 s each on 16 vCPUs (AMD EPYC, Intel Xeon).", "a search for a fragment's poses among spectators with the learned potential PET-MAD (94 atoms): 1,304 s on 16 vCPUs (Intel Xeon).", "rev-vdW-DF2 search for a saddle and its ends in our DFT code, with the learned potential PET-MAD choosing the steps (94 atoms): 1,135 s on 16 vCPUs (Intel Xeon).", "r²SCAN+rVV10 single point on a slab in our DFT code, with a search for lower electronic states, 2 runs (88 to 94 atoms): 124 to 282 s each on 16 vCPUs (AMD EPYC, Intel Xeon).", "optB88-vdW single point on a slab in our DFT code, with a search for lower electronic states, 2 runs (88 to 94 atoms): 43 to 138 s each on 16 vCPUs (AMD EPYC, Intel Xeon).", "RPBE single point on a slab in our DFT code, with a search for lower electronic states, 2 runs (88 to 94 atoms): 42 to 45 s each on 16 vCPUs (AMD EPYC).", "rev-vdW-DF2 force constants of an adsorbate by finite differences in our DFT code (94 atoms): 722 s on 16 vCPUs (Intel Xeon)."]}